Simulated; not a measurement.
{"material": "amorphous Ta₀.₅Ti₀.₅O₁.₆₄N₀.₄₁ on GaN", "family": "amorphous insulators on GaN and silicon carbide", "design": {"channel": "GaN", "host": "Ti", "guest": "Ta", "share": 0.5, "nitrogen": 0.2}, "what": "one periodic stack of amorphous Ta₀.₅Ti₀.₅O₁.₆₄N₀.₄₁ and GaN(0001), with two interfaces", "formula": "Ga120Ta18Ti18H18N136O66", "method": "Quenched from the melt with the learned potential PET-MAD, and partly relaxed in r²SCAN with the channel's inner planes held. The barriers use this stack's line-up, HSE06 edges for the channel, and dielectric-dependent PBE0 edges for the vibrating glass. The channel is two mirrored halves, whose backs are capped with hydrogen and face each other across a gap.", "check_against_measurements": {"summary": "Barriers for holes were compared with 18 photoemission values from three groups, mostly of simple oxides on GaN. A change of insulator within one group's values was 0.63 eV off, against 1.03 eV for predicting no change, but among the metal oxides alone it was hardly better than predicting no change. Barriers for electrons failed the same check (1.6 eV off, no better than no change), and oxynitrides, the interface's own dipole and the other properties are unchecked.", "properties": {"barrier for holes": {"bar": "missed, with an error in a change of 0.63 eV, where 0.5 was allowed and predicting no change gives 1.03", "least_change_taken_as_resolved": "0.65 eV"}}, "failed": {"barrier for electrons": "an error in a change of 1.63 eV, against a bar of 0.50 and 1.60 for predicting no change"}}, "known_limit": "Against 12 measured cases on GaN and SiC, ten of this method's conduction edges were within about 0.8 eV, as often high as low. MgO's was about 3 eV too low, and that of an oxide of Al and Ti 1.5 eV too high. So a change in the barrier for electrons between insulators was no better than predicting none.", "caveats": ["By our own rule, a cell is partly crystallised if its cations' strongest Bragg peak is over half a perfect crystal's. Glassy ones have 0.15 to 0.4 of it, and some lie between.", "The hybrid's gaps of these glasses can miss those of real films by about 2 eV either way. Silica's is 9.9 eV against a measured 8.9 (Afanas'ev and Stesmans, 2000), and MgO's barriers on GaN are 2.3 eV for holes and 0.1 for electrons, against a measured 1.2 and 2.8 (Supardan and colleagues, 2019)."], "against_photoemission": "This very pair wasn't compared. In the check's Ta₂O₅ on GaN, the insulator's conduction edge over the channel's valence edge is 0.78 eV above one group's measured value, and the barrier for holes is 0.44 eV above one group's measured value. In the check's TiO₂ on GaN, the insulator's conduction edge over the channel's valence edge is 0.53 eV above one group's measured value, and the barrier for holes is 0.34 eV above one group's measured value. Nitrogen moves the valence edge, and this design may miss by another amount.", "quench_ps": 13.8, "partly_crystallised": false, "strongest_bragg_peak_of_the_cations": 0.356, "barriers_ev": {"electrons": 0.835, "holes": -0.299}, "r2scan_gap_at_one_k_point_ev": 2.018, "largest_force_left_ev_angstrom": 0.112, "structure_from_learned_potential": {"lattice_angstrom": [[9.567, 5.524, 0.0], [-9.567, 5.524, 0.0], [0.0, 0.0, 46.291]], "sites_fractional": [["Ga", 0.003, 0.502, 0.606], ["Ga", 0.1651, 0.8356, 0.6066], ["Ga", 0.998, 0.0032, 0.6063], ["Ga", 0.1622, 0.3323, 0.6068], ["Ga", 0.3325, 0.6649, 0.6077], ["Ga", 0.3328, 0.1652, 0.6073], ["Ga", 0.4957, 0.4968, 0.6036], ["Ga", 0.6648, 0.8336, 0.6076], ["Ga", 0.4984, 0.0026, 0.6073], ["Ga", 0.6632, 0.3333, 0.6044], ["Ga", 0.8316, 0.6677, 0.5985], ["Ga", 0.8306, 0.166, 0.6044], ["N", 0.1689, 0.6709, 0.5928], ["N", 0.3325, 0.9994, 0.5922], ["N", 0.1673, 0.1675, 0.5926], ["N", 0.329, 0.4983, 0.5919], ["N", 0.4974, 0.8337, 0.5933], ["N", 0.4962, 0.3313, 0.5914], ["N", 0.6645, 0.6675, 0.5916], ["N", 0.8304, 0.9968, 0.5919], ["N", 0.6647, 0.1677, 0.5917], ["N", 0.8337, 0.5006, 0.5926], ["N", 0.9975, 0.8358, 0.5917], ["N", 0.9958, 0.3337, 0.5914], ["Ga", 0.168, 0.6679, 0.5505], ["Ga", 0.334, 0.0003, 0.5504], ["Ga", 0.1675, 0.1674, 0.5505], ["Ga", 0.3316, 0.4998, 0.55], ["Ga", 0.4991, 0.8335, 0.5509], ["Ga", 0.4986, 0.3322, 0.5496], ["Ga", 0.665, 0.6675, 0.549], ["Ga", 0.833, 0.9991, 0.55], ["Ga", 0.6661, 0.1659, 0.5498], ["Ga", 0.8338, 0.4984, 0.5492], ["Ga", 0.0019, 0.8358, 0.5491], ["Ga", 0.9998, 0.3332, 0.5498], ["N", 0.0, 0.5, 0.5362], ["N", 0.1667, 0.8333, 0.5362], ["N", 0.0, 0.0, 0.5362], ["N", 0.1667, 0.3333, 0.5362], ["N", 0.3333, 0.6667, 0.5362], ["N", 0.3333, 0.1667, 0.5362], ["N", 0.5, 0.5, 0.5362], ["N", 0.6667, 0.8333, 0.5362], ["N", 0.5, 0.0, 0.5362], ["N", 0.6667, 0.3333, 0.5362], ["N", 0.8333, 0.6667, 0.5362], ["N", 0.8333, 0.1667, 0.5362], ["Ga", 0.0, 0.5, 0.4939], ["Ga", 0.1667, 0.8333, 0.4939], ["Ga", 0.0, 0.0, 0.4939], ["Ga", 0.1667, 0.3333, 0.4939], ["Ga", 0.3333, 0.6667, 0.4939], ["Ga", 0.3333, 0.1667, 0.4939], ["Ga", 0.5, 0.5, 0.4939], ["Ga", 0.6667, 0.8333, 0.4939], ["Ga", 0.5, 0.0, 0.4939], ["Ga", 0.6667, 0.3333, 0.4939], ["Ga", 0.8333, 0.6667, 0.4939], ["Ga", 0.8333, 0.1667, 0.4939], ["N", 0.1667, 0.6667, 0.4801], ["N", 0.3333, 1.0, 0.4801], ["N", 0.1667, 0.1667, 0.4801], ["N", 0.3333, 0.5, 0.4801], ["N", 0.5, 0.8333, 0.4801], ["N", 0.5, 0.3333, 0.4801], ["N", 0.6667, 0.6667, 0.4801], ["N", 0.8333, 1.0, 0.4801], ["N", 0.6667, 0.1667, 0.4801], ["N", 0.8333, 0.5, 0.4801], ["N", 0.0, 0.8333, 0.4801], ["N", 1.0, 0.3333, 0.4801], ["Ga", 0.1667, 0.6667, 0.4378], ["Ga", 0.3333, 1.0, 0.4378], ["Ga", 0.1667, 0.1667, 0.4378], ["Ga", 0.3333, 0.5, 0.4378], ["Ga", 0.5, 0.8333, 0.4378], ["Ga", 0.5, 0.3333, 0.4378], ["Ga", 0.6667, 0.6667, 0.4378], ["Ga", 0.8333, 1.0, 0.4378], ["Ga", 0.6667, 0.1667, 0.4378], ["Ga", 0.8333, 0.5, 0.4378], ["Ga", 0.0, 0.8333, 0.4378], ["Ga", 1.0, 0.3333, 0.4378], ["N", 0.0, 0.5, 0.424], ["N", 0.1667, 0.8333, 0.424], ["N", 0.0, 0.0, 0.424], ["N", 0.1667, 0.3333, 0.424], ["N", 0.3333, 0.6667, 0.424], ["N", 0.3333, 0.1667, 0.424], ["N", 0.5, 0.5, 0.424], ["N", 0.6667, 0.8333, 0.424], ["N", 0.5, 0.0, 0.424], ["N", 0.6667, 0.3333, 0.424], ["N", 0.8333, 0.6667, 0.424], ["N", 0.8333, 0.1667, 0.424], ["Ga", 0.0, 0.5, 0.3817], ["Ga", 0.1667, 0.8333, 0.3817], ["Ga", 0.0, 0.0, 0.3817], ["Ga", 0.1667, 0.3333, 0.3817], ["Ga", 0.3333, 0.6667, 0.3817], ["Ga", 0.3333, 0.1667, 0.3817], ["Ga", 0.5, 0.5, 0.3817], ["Ga", 0.6667, 0.8333, 0.3817], ["Ga", 0.5, 0.0, 0.3817], ["Ga", 0.6667, 0.3333, 0.3817], ["Ga", 0.8333, 0.6667, 0.3817], ["Ga", 0.8333, 0.1667, 0.3817], ["N", 0.1667, 0.6667, 0.3679], ["N", 0.3333, 1.0, 0.3679], ["N", 0.1667, 0.1667, 0.3679], ["N", 0.3333, 0.5, 0.3679], ["N", 0.5, 0.8333, 0.3679], ["N", 0.5, 0.3333, 0.3679], ["N", 0.6667, 0.6667, 0.3679], ["N", 0.8333, 1.0, 0.3679], ["N", 0.6667, 0.1667, 0.3679], ["N", 0.8333, 0.5, 0.3679], ["N", 0.0, 0.8333, 0.3679], ["N", 1.0, 0.3333, 0.3679], ["H", 0.3333, 1.0, 0.3458], ["H", 0.1667, 0.1667, 0.3458], ["H", 0.3333, 0.5, 0.3458], ["H", 0.5, 0.8333, 0.3458], ["H", 0.6667, 0.6667, 0.3458], ["H", 0.6667, 0.1667, 0.3458], ["H", 0.8333, 0.5, 0.3458], ["H", 0.0, 0.8333, 0.3458], ["H", 1.0, 0.3333, 0.3458], ["Ga", 0.9995, 0.5062, 0.9994], ["Ga", 0.1646, 0.8346, 0.0011], ["Ga", 0.9974, 0.0017, 0.0029], ["Ga", 0.1654, 0.3371, 0.0008], ["Ga", 0.3345, 0.6742, 0.9971], ["Ga", 0.3356, 0.1696, 0.0001], ["Ga", 0.5016, 0.5013, 0.0014], ["Ga", 0.6639, 0.833, 0.005], ["Ga", 0.5041, 0.0026, 1.0], ["Ga", 0.6754, 0.336, 0.996], ["Ga", 0.8294, 0.6718, 0.9995], ["Ga", 0.8307, 0.164, 0.003], ["N", 0.1674, 0.6686, 0.0137], ["N", 0.3358, 0.0025, 0.0132], ["N", 0.1689, 0.1713, 0.0141], ["N", 0.3329, 0.5048, 0.0122], ["N", 0.4953, 0.8351, 0.0153], ["N", 0.5053, 0.3326, 0.0123], ["N", 0.6642, 0.6661, 0.016], ["N", 0.8328, 0.9998, 0.0163], ["N", 0.6668, 0.1698, 0.0141], ["N", 0.832, 0.5046, 0.0127], ["N", 0.9977, 0.8345, 0.0145], ["N", 0.9976, 0.3368, 0.0136], ["Ga", 0.1673, 0.6667, 0.0557], ["Ga", 0.3341, 0.0003, 0.0558], ["Ga", 0.1677, 0.1677, 0.0564], ["Ga", 0.3337, 0.5018, 0.0554], ["Ga", 0.4979, 0.8333, 0.0566], ["Ga", 0.5017, 0.3329, 0.0553], ["Ga", 0.6669, 0.666, 0.0571], ["Ga", 0.8335, 0.0, 0.0577], ["Ga", 0.666, 0.1674, 0.0561], ["Ga", 0.8326, 0.5001, 0.0552], ["Ga", 0.9992, 0.8325, 0.0564], ["Ga", 1.0, 0.3346, 0.0561], ["N", 0.0, 0.5, 0.0699], ["N", 0.1667, 0.8333, 0.0699], ["N", 0.0, 0.0, 0.0699], ["N", 0.1667, 0.3333, 0.0699], ["N", 0.3333, 0.6667, 0.0699], ["N", 0.3333, 0.1667, 0.0699], ["N", 0.5, 0.5, 0.0699], ["N", 0.6667, 0.8333, 0.0699], ["N", 0.5, 0.0, 0.0699], ["N", 0.6667, 0.3333, 0.0699], ["N", 0.8333, 0.6667, 0.0699], ["N", 0.8333, 0.1667, 0.0699], ["Ga", 0.0, 0.5, 0.1122], ["Ga", 0.1667, 0.8333, 0.1122], ["Ga", 0.0, 0.0, 0.1122], ["Ga", 0.1667, 0.3333, 0.1122], ["Ga", 0.3333, 0.6667, 0.1122], ["Ga", 0.3333, 0.1667, 0.1122], ["Ga", 0.5, 0.5, 0.1122], ["Ga", 0.6667, 0.8333, 0.1122], ["Ga", 0.5, 0.0, 0.1122], ["Ga", 0.6667, 0.3333, 0.1122], ["Ga", 0.8333, 0.6667, 0.1122], ["Ga", 0.8333, 0.1667, 0.1122], ["N", 0.1667, 0.6667, 0.126], ["N", 0.3333, 1.0, 0.126], ["N", 0.1667, 0.1667, 0.126], ["N", 0.3333, 0.5, 0.126], ["N", 0.5, 0.8333, 0.126], ["N", 0.5, 0.3333, 0.126], ["N", 0.6667, 0.6667, 0.126], ["N", 0.8333, 1.0, 0.126], ["N", 0.6667, 0.1667, 0.126], ["N", 0.8333, 0.5, 0.126], ["N", 0.0, 0.8333, 0.126], ["N", 1.0, 0.3333, 0.126], ["Ga", 0.1667, 0.6667, 0.1683], ["Ga", 0.3333, 1.0, 0.1683], ["Ga", 0.1667, 0.1667, 0.1683], ["Ga", 0.3333, 0.5, 0.1683], ["Ga", 0.5, 0.8333, 0.1683], ["Ga", 0.5, 0.3333, 0.1683], ["Ga", 0.6667, 0.6667, 0.1683], ["Ga", 0.8333, 1.0, 0.1683], ["Ga", 0.6667, 0.1667, 0.1683], ["Ga", 0.8333, 0.5, 0.1683], ["Ga", 0.0, 0.8333, 0.1683], ["Ga", 1.0, 0.3333, 0.1683], ["N", 0.0, 0.5, 0.1821], ["N", 0.1667, 0.8333, 0.1821], ["N", 0.0, 0.0, 0.1821], ["N", 0.1667, 0.3333, 0.1821], ["N", 0.3333, 0.6667, 0.1821], ["N", 0.3333, 0.1667, 0.1821], ["N", 0.5, 0.5, 0.1821], ["N", 0.6667, 0.8333, 0.1821], ["N", 0.5, 0.0, 0.1821], ["N", 0.6667, 0.3333, 0.1821], ["N", 0.8333, 0.6667, 0.1821], ["N", 0.8333, 0.1667, 0.1821], ["Ga", 0.0, 0.5, 0.2244], ["Ga", 0.1667, 0.8333, 0.2244], ["Ga", 0.0, 0.0, 0.2244], ["Ga", 0.1667, 0.3333, 0.2244], ["Ga", 0.3333, 0.6667, 0.2244], ["Ga", 0.3333, 0.1667, 0.2244], ["Ga", 0.5, 0.5, 0.2244], ["Ga", 0.6667, 0.8333, 0.2244], ["Ga", 0.5, 0.0, 0.2244], ["Ga", 0.6667, 0.3333, 0.2244], ["Ga", 0.8333, 0.6667, 0.2244], ["Ga", 0.8333, 0.1667, 0.2244], ["N", 0.1667, 0.6667, 0.2382], ["N", 0.3333, 1.0, 0.2382], ["N", 0.1667, 0.1667, 0.2382], ["N", 0.3333, 0.5, 0.2382], ["N", 0.5, 0.8333, 0.2382], ["N", 0.5, 0.3333, 0.2382], ["N", 0.6667, 0.6667, 0.2382], ["N", 0.8333, 1.0, 0.2382], ["N", 0.6667, 0.1667, 0.2382], ["N", 0.8333, 0.5, 0.2382], ["N", 0.0, 0.8333, 0.2382], ["N", 1.0, 0.3333, 0.2382], ["H", 0.3333, 1.0, 0.2603], ["H", 0.1667, 0.1667, 0.2603], ["H", 0.3333, 0.5, 0.2603], ["H", 0.5, 0.8333, 0.2603], ["H", 0.6667, 0.6667, 0.2603], ["H", 0.6667, 0.1667, 0.2603], ["H", 0.8333, 0.5, 0.2603], ["H", 0.0, 0.8333, 0.2603], ["H", 1.0, 0.3333, 0.2603], ["O", 0.7316, 0.4231, 0.7001], ["N", 0.9228, 0.4505, 0.742], ["O", 0.9715, 0.3319, 0.689], ["Ta", 0.695, 0.871, 0.8823], ["O", 0.4501, 0.2974, 0.699], ["Ti", 0.0999, 0.0703, 0.8731], ["O", 0.6318, 0.8237, 0.9665], ["O", 0.1903, 0.9389, 0.9072], ["Ta", 0.1547, 0.0129, 0.942], ["O", 0.9477, 0.31, 0.7859], ["O", 0.7921, 0.6867, 0.9612], ["O", 0.0901, 0.9512, 0.8448], ["Ta", 0.6441, 0.5914, 0.9344], ["O", 0.8248, 0.1199, 0.9636], ["Ta", 0.5177, 0.2143, 0.6695], ["O", 0.0841, 0.629, 0.9099], ["Ta", 0.7413, 0.2832, 0.7733], ["N", 0.6232, 0.1135, 0.7961], ["Ti", 0.993, 0.2323, 0.8241], ["O", 0.8137, 0.4606, 0.7925], ["Ti", 0.2946, 0.7795, 0.7778], ["O", 0.6441, 0.3382, 0.644], ["O", 0.585, 0.688, 0.8627], ["O", 0.1873, 0.6149, 0.7006], ["O", 0.062, 0.1894, 0.8567], ["N", 0.1543, 0.8536, 0.9605], ["O", 0.4332, 0.4357, 0.7425], ["Ti", 0.8189, 0.7938, 0.7726], ["O", 0.5113, 0.8239, 0.6935], ["O", 0.5463, 0.0151, 0.9594], ["O", 0.4238, 0.2098, 0.8058], ["N", 0.1174, 0.3274, 0.6461], ["O", 0.8154, 0.1287, 0.6435], ["O", 0.2121, 0.1164, 0.7492], ["Ti", 0.4179, 0.5448, 0.772], ["Ta", 0.7312, 0.3019, 0.8662], ["Ta", 0.4195, 0.53, 0.8752], ["O", 0.7686, 0.1824, 0.7409], ["N", 0.3413, 0.7199, 0.9562], ["O", 0.6682, 0.8128, 0.7865], ["Ta", 0.6653, 0.9922, 0.6697], ["O", 0.0032, 0.0196, 0.9625], ["Ti", 0.4991, 0.3776, 0.8225], ["N", 0.24, 0.9101, 0.7943], ["O", 0.1101, 0.6189, 0.7786], ["O", 0.2488, 0.4751, 0.7866], ["Ti", 0.2873, 0.3227, 0.7113], ["Ti", 0.1428, 0.4931, 0.6668], ["O", 0.1284, 0.3234, 0.9606], ["Ta", 0.8181, 0.3121, 0.7105], ["O", 0.9241, 0.7566, 0.799], ["Ti", 0.0893, 0.8248, 0.8208], ["O", 0.64, 0.9347, 0.8491], ["N", 0.3872, 0.6815, 0.7521], ["Ta", 0.3926, 0.0552, 0.8871], ["Ta", 0.9875, 0.1918, 0.9389], ["O", 0.0121, 0.0282, 0.6466], ["N", 0.2711, 0.5675, 0.8809], ["Ta", 0.8929, 0.464, 0.9265], ["Ti", 0.1673, 0.0132, 0.6651], ["O", 0.621, 0.3217, 0.7511], ["Ta", 0.6237, 0.4768, 0.7257], ["Ti", 0.0847, 0.437, 0.7644], ["O", 0.5299, 0.5186, 0.7983], ["Ti", 0.1875, 0.937, 0.7393], ["O", 0.0674, 0.4208, 0.8372], ["Ti", 0.5339, 0.8479, 0.9408], ["N", 0.6387, 0.8205, 0.6483], ["O", 0.1956, 0.9606, 0.7004], ["O", 0.4411, 0.8502, 0.8035], ["N", 0.8982, 0.4513, 0.8804], ["O", 0.8481, 0.0606, 0.8106], ["O", 0.5246, 0.0344, 0.6472], ["N", 0.7556, 0.6219, 0.7502], ["O", 0.1285, 0.3151, 0.7404], ["O", 0.0085, 0.5412, 0.9598], ["Ta", 0.3515, 0.7496, 0.7184], ["O", 0.1374, 0.8645, 0.6442], ["O", 0.3773, 0.397, 0.8463], ["O", 0.0344, 0.5299, 0.645], ["O", 0.8785, 0.9291, 0.8802], ["O", 0.671, 0.9842, 0.9113], ["O", 0.3299, 0.6291, 0.648], ["O", 0.8059, 0.2228, 0.8441], ["O", 0.5131, 0.493, 0.9621], ["O", 0.2993, 0.1567, 0.8793], ["O", 0.0291, 0.7802, 0.7463], ["O", 0.3119, 0.1525, 0.9591], ["O", 0.5954, 0.186, 0.8981], ["O", 0.145, 0.1779, 0.6911], ["Ta", 0.6541, 0.9562, 0.8086], ["Ti", 0.7015, 0.1658, 0.9374], ["N", 0.4146, 0.0161, 0.8503], ["O", 0.3864, 0.8912, 0.9104], ["O", 0.9242, 0.9685, 0.7582], ["O", 0.1165, 0.7027, 0.844], ["N", 0.3433, 0.1451, 0.6483], ["Ti", 0.0766, 0.146, 0.7625], ["Ta", 0.5069, 0.6418, 0.6684], ["Ta", 0.0998, 0.5503, 0.8656], ["O", 0.6366, 0.1531, 0.6913], ["O", 0.5122, 0.5186, 0.6428], ["O", 0.639, 0.3774, 0.8451], ["O", 0.6032, 0.6035, 0.6983], ["N", 0.3256, 0.88, 0.741], ["N", 0.7274, 0.321, 0.9561], ["Ta", 0.2266, 0.769, 0.9333], ["O", 0.3231, 0.4733, 0.6911], ["N", 0.8965, 0.2811, 0.9198], ["O", 0.1092, 0.2009, 0.7992], ["O", 0.8193, 0.0465, 0.6925], ["Ti", 0.9954, 0.1747, 0.6679], ["Ti", 0.4241, 0.043, 0.8106], ["Ti", 0.9242, 0.5953, 0.7644], ["O", 0.4845, 0.4708, 0.906], ["O", 0.6165, 0.7381, 0.9165], ["O", 0.7566, 0.5201, 0.9181], ["O", 0.0808, 0.1174, 0.9144]]}, "structure_after_r2scan": {"lattice_angstrom": [[9.567, 5.524, 0.0], [-9.567, 5.524, 0.0], [0.0, 0.0, 46.291]], "sites_fractional": [["Ga", 0.0049, 0.5018, 0.6062], ["Ga", 0.1671, 0.8353, 0.6068], ["Ga", 0.0005, 0.0034, 0.6067], ["Ga", 0.1644, 0.3325, 0.6071], ["Ga", 0.3349, 0.6648, 0.608], ["Ga", 0.3349, 0.1648, 0.6075], ["Ga", 0.4976, 0.4974, 0.6037], ["Ga", 0.6671, 0.8335, 0.6078], ["Ga", 0.5002, 0.0018, 0.6077], ["Ga", 0.6646, 0.3331, 0.6046], ["Ga", 0.8332, 0.668, 0.5993], ["Ga", 0.8322, 0.1654, 0.6048], ["N", 0.1708, 0.6706, 0.5929], ["N", 0.3346, 0.9991, 0.5923], ["N", 0.1693, 0.1675, 0.5927], ["N", 0.331, 0.4986, 0.5919], ["N", 0.4995, 0.8338, 0.5934], ["N", 0.4982, 0.3316, 0.5915], ["N", 0.6662, 0.6674, 0.5915], ["N", 0.833, 0.9973, 0.592], ["N", 0.6663, 0.1676, 0.5919], ["N", 0.8352, 0.5006, 0.5928], ["N", 0.9993, 0.8357, 0.592], ["N", 0.9973, 0.3333, 0.5916], ["Ga", 0.1685, 0.668, 0.5507], ["Ga", 0.3343, 0.0002, 0.5505], ["Ga", 0.1678, 0.1675, 0.5507], ["Ga", 0.3318, 0.4998, 0.5502], ["Ga", 0.4993, 0.8335, 0.5511], ["Ga", 0.4987, 0.3321, 0.5498], ["Ga", 0.6653, 0.6676, 0.5492], ["Ga", 0.8333, 0.9991, 0.5502], ["Ga", 0.6662, 0.1657, 0.5501], ["Ga", 0.834, 0.4985, 0.5495], ["Ga", 0.002, 0.8359, 0.5495], ["Ga", 0.9999, 0.333, 0.55], ["N", 0.0, 0.5, 0.5362], ["N", 0.1667, 0.8333, 0.5362], ["N", 0.0, 0.0, 0.5362], ["N", 0.1667, 0.3333, 0.5362], ["N", 0.3333, 0.6667, 0.5362], ["N", 0.3333, 0.1667, 0.5362], ["N", 0.5, 0.5, 0.5362], ["N", 0.6667, 0.8333, 0.5362], ["N", 0.5, 0.0, 0.5362], ["N", 0.6667, 0.3333, 0.5362], ["N", 0.8333, 0.6667, 0.5362], ["N", 0.8333, 0.1667, 0.5362], ["Ga", 0.0, 0.5, 0.4939], ["Ga", 0.1667, 0.8333, 0.4939], ["Ga", 0.0, 0.0, 0.4939], ["Ga", 0.1667, 0.3333, 0.4939], ["Ga", 0.3333, 0.6667, 0.4939], ["Ga", 0.3333, 0.1667, 0.4939], ["Ga", 0.5, 0.5, 0.4939], ["Ga", 0.6667, 0.8333, 0.4939], ["Ga", 0.5, 0.0, 0.4939], ["Ga", 0.6667, 0.3333, 0.4939], ["Ga", 0.8333, 0.6667, 0.4939], ["Ga", 0.8333, 0.1667, 0.4939], ["N", 0.1667, 0.6667, 0.4801], ["N", 0.3333, 1.0, 0.4801], ["N", 0.1667, 0.1667, 0.4801], ["N", 0.3333, 0.5, 0.4801], ["N", 0.5, 0.8333, 0.4801], ["N", 0.5, 0.3333, 0.4801], ["N", 0.6667, 0.6667, 0.4801], ["N", 0.8333, 1.0, 0.4801], ["N", 0.6667, 0.1667, 0.4801], ["N", 0.8333, 0.5, 0.4801], ["N", 0.0, 0.8333, 0.4801], ["N", 1.0, 0.3333, 0.4801], ["Ga", 0.1667, 0.6667, 0.4378], ["Ga", 0.3333, 1.0, 0.4378], ["Ga", 0.1667, 0.1667, 0.4378], ["Ga", 0.3333, 0.5, 0.4378], ["Ga", 0.5, 0.8333, 0.4378], ["Ga", 0.5, 0.3333, 0.4378], ["Ga", 0.6667, 0.6667, 0.4378], ["Ga", 0.8333, 1.0, 0.4378], ["Ga", 0.6667, 0.1667, 0.4378], ["Ga", 0.8333, 0.5, 0.4378], ["Ga", 0.0, 0.8333, 0.4378], ["Ga", 1.0, 0.3333, 0.4378], ["N", 0.0, 0.5, 0.424], ["N", 0.1667, 0.8333, 0.424], ["N", 0.0, 0.0, 0.424], ["N", 0.1667, 0.3333, 0.424], ["N", 0.3333, 0.6667, 0.424], ["N", 0.3333, 0.1667, 0.424], ["N", 0.5, 0.5, 0.424], ["N", 0.6667, 0.8333, 0.424], ["N", 0.5, 0.0, 0.424], ["N", 0.6667, 0.3333, 0.424], ["N", 0.8333, 0.6667, 0.424], ["N", 0.8333, 0.1667, 0.424], ["Ga", 0.0, 0.5, 0.3817], ["Ga", 0.1667, 0.8333, 0.3817], ["Ga", 0.0, 0.0, 0.3817], ["Ga", 0.1667, 0.3333, 0.3817], ["Ga", 0.3333, 0.6667, 0.3817], ["Ga", 0.3333, 0.1667, 0.3817], ["Ga", 0.5, 0.5, 0.3817], ["Ga", 0.6667, 0.8333, 0.3817], ["Ga", 0.5, 0.0, 0.3817], ["Ga", 0.6667, 0.3333, 0.3817], ["Ga", 0.8333, 0.6667, 0.3817], ["Ga", 0.8333, 0.1667, 0.3817], ["N", 0.1667, 0.6667, 0.3679], ["N", 0.3333, 1.0, 0.3679], ["N", 0.1667, 0.1667, 0.3679], ["N", 0.3333, 0.5, 0.3679], ["N", 0.5, 0.8333, 0.3679], ["N", 0.5, 0.3333, 0.3679], ["N", 0.6667, 0.6667, 0.3679], ["N", 0.8333, 1.0, 0.3679], ["N", 0.6667, 0.1667, 0.3679], ["N", 0.8333, 0.5, 0.3679], ["N", 0.0, 0.8333, 0.3679], ["N", 1.0, 0.3333, 0.3679], ["H", 0.3333, 1.0, 0.3458], ["H", 0.1667, 0.1667, 0.3458], ["H", 0.3333, 0.5, 0.3458], ["H", 0.5, 0.8333, 0.3458], ["H", 0.6667, 0.6667, 0.3458], ["H", 0.6667, 0.1667, 0.3458], ["H", 0.8333, 0.5, 0.3458], ["H", 0.0, 0.8333, 0.3458], ["H", 1.0, 0.3333, 0.3458], ["Ga", 0.0005, 0.5065, 0.9985], ["Ga", 0.1646, 0.8336, 0.0009], ["Ga", 0.9979, 0.0002, 0.0027], ["Ga", 0.1652, 0.3355, 0.0004], ["Ga", 0.3345, 0.673, 0.9972], ["Ga", 0.3359, 0.1684, 0.9999], ["Ga", 0.5018, 0.4999, 0.0013], ["Ga", 0.6642, 0.8324, 0.0043], ["Ga", 0.5044, 0.001, 0.9996], ["Ga", 0.6764, 0.3347, 0.9959], ["Ga", 0.8289, 0.6705, 0.999], ["Ga", 0.8317, 0.1632, 0.0028], ["N", 0.1675, 0.6679, 0.0137], ["N", 0.3364, 0.0016, 0.0132], ["N", 0.1692, 0.1703, 0.014], ["N", 0.3329, 0.5032, 0.0122], ["N", 0.4962, 0.8343, 0.0152], ["N", 0.5056, 0.3315, 0.0125], ["N", 0.6643, 0.6654, 0.0157], ["N", 0.8332, 0.9985, 0.0162], ["N", 0.6674, 0.1683, 0.014], ["N", 0.8332, 0.5042, 0.0125], ["N", 0.9971, 0.8329, 0.0144], ["N", 0.9981, 0.3368, 0.0133], ["Ga", 0.1671, 0.6664, 0.0556], ["Ga", 0.3343, 0.0002, 0.0556], ["Ga", 0.1677, 0.1676, 0.0562], ["Ga", 0.3335, 0.5015, 0.0553], ["Ga", 0.4981, 0.8333, 0.0565], ["Ga", 0.5017, 0.3326, 0.0552], ["Ga", 0.667, 0.6661, 0.0569], ["Ga", 0.8334, 0.9997, 0.0575], ["Ga", 0.6659, 0.1672, 0.056], ["Ga", 0.8329, 0.5002, 0.055], ["Ga", 0.9989, 0.8322, 0.0563], ["Ga", 0.9999, 0.3348, 0.0559], ["N", 0.0, 0.5, 0.0699], ["N", 0.1667, 0.8333, 0.0699], ["N", 0.0, 0.0, 0.0699], ["N", 0.1667, 0.3333, 0.0699], ["N", 0.3333, 0.6667, 0.0699], ["N", 0.3333, 0.1667, 0.0699], ["N", 0.5, 0.5, 0.0699], ["N", 0.6667, 0.8333, 0.0699], ["N", 0.5, 0.0, 0.0699], ["N", 0.6667, 0.3333, 0.0699], ["N", 0.8333, 0.6667, 0.0699], ["N", 0.8333, 0.1667, 0.0699], ["Ga", 0.0, 0.5, 0.1122], ["Ga", 0.1667, 0.8333, 0.1122], ["Ga", 0.0, 0.0, 0.1122], ["Ga", 0.1667, 0.3333, 0.1122], ["Ga", 0.3333, 0.6667, 0.1122], ["Ga", 0.3333, 0.1667, 0.1122], ["Ga", 0.5, 0.5, 0.1122], ["Ga", 0.6667, 0.8333, 0.1122], ["Ga", 0.5, 0.0, 0.1122], ["Ga", 0.6667, 0.3333, 0.1122], ["Ga", 0.8333, 0.6667, 0.1122], ["Ga", 0.8333, 0.1667, 0.1122], ["N", 0.1667, 0.6667, 0.126], ["N", 0.3333, 1.0, 0.126], ["N", 0.1667, 0.1667, 0.126], ["N", 0.3333, 0.5, 0.126], ["N", 0.5, 0.8333, 0.126], ["N", 0.5, 0.3333, 0.126], ["N", 0.6667, 0.6667, 0.126], ["N", 0.8333, 1.0, 0.126], ["N", 0.6667, 0.1667, 0.126], ["N", 0.8333, 0.5, 0.126], ["N", 0.0, 0.8333, 0.126], ["N", 1.0, 0.3333, 0.126], ["Ga", 0.1667, 0.6667, 0.1683], ["Ga", 0.3333, 1.0, 0.1683], ["Ga", 0.1667, 0.1667, 0.1683], ["Ga", 0.3333, 0.5, 0.1683], ["Ga", 0.5, 0.8333, 0.1683], ["Ga", 0.5, 0.3333, 0.1683], ["Ga", 0.6667, 0.6667, 0.1683], ["Ga", 0.8333, 1.0, 0.1683], ["Ga", 0.6667, 0.1667, 0.1683], ["Ga", 0.8333, 0.5, 0.1683], ["Ga", 0.0, 0.8333, 0.1683], ["Ga", 1.0, 0.3333, 0.1683], ["N", 0.0, 0.5, 0.1821], ["N", 0.1667, 0.8333, 0.1821], ["N", 0.0, 0.0, 0.1821], ["N", 0.1667, 0.3333, 0.1821], ["N", 0.3333, 0.6667, 0.1821], ["N", 0.3333, 0.1667, 0.1821], ["N", 0.5, 0.5, 0.1821], ["N", 0.6667, 0.8333, 0.1821], ["N", 0.5, 0.0, 0.1821], ["N", 0.6667, 0.3333, 0.1821], ["N", 0.8333, 0.6667, 0.1821], ["N", 0.8333, 0.1667, 0.1821], ["Ga", 0.0, 0.5, 0.2244], ["Ga", 0.1667, 0.8333, 0.2244], ["Ga", 0.0, 0.0, 0.2244], ["Ga", 0.1667, 0.3333, 0.2244], ["Ga", 0.3333, 0.6667, 0.2244], ["Ga", 0.3333, 0.1667, 0.2244], ["Ga", 0.5, 0.5, 0.2244], ["Ga", 0.6667, 0.8333, 0.2244], ["Ga", 0.5, 0.0, 0.2244], ["Ga", 0.6667, 0.3333, 0.2244], ["Ga", 0.8333, 0.6667, 0.2244], ["Ga", 0.8333, 0.1667, 0.2244], ["N", 0.1667, 0.6667, 0.2382], ["N", 0.3333, 1.0, 0.2382], ["N", 0.1667, 0.1667, 0.2382], ["N", 0.3333, 0.5, 0.2382], ["N", 0.5, 0.8333, 0.2382], ["N", 0.5, 0.3333, 0.2382], ["N", 0.6667, 0.6667, 0.2382], ["N", 0.8333, 1.0, 0.2382], ["N", 0.6667, 0.1667, 0.2382], ["N", 0.8333, 0.5, 0.2382], ["N", 0.0, 0.8333, 0.2382], ["N", 1.0, 0.3333, 0.2382], ["H", 0.3333, 1.0, 0.2603], ["H", 0.1667, 0.1667, 0.2603], ["H", 0.3333, 0.5, 0.2603], ["H", 0.5, 0.8333, 0.2603], ["H", 0.6667, 0.6667, 0.2603], ["H", 0.6667, 0.1667, 0.2603], ["H", 0.8333, 0.5, 0.2603], ["H", 0.0, 0.8333, 0.2603], ["H", 1.0, 0.3333, 0.2603], ["O", 0.7416, 0.4236, 0.6999], ["N", 0.9399, 0.4524, 0.7412], ["O", 0.9821, 0.333, 0.6891], ["Ta", 0.6962, 0.8613, 0.8821], ["O", 0.4586, 0.2968, 0.6991], ["Ti", 0.1005, 0.061, 0.8731], ["O", 0.6317, 0.8192, 0.9659], ["O", 0.19, 0.9305, 0.9074], ["Ta", 0.1563, 0.0098, 0.9415], ["O", 0.9527, 0.3042, 0.7853], ["O", 0.7891, 0.6787, 0.9607], ["O", 0.0961, 0.9452, 0.8445], ["Ta", 0.6395, 0.5808, 0.9339], ["O", 0.8241, 0.1137, 0.9639], ["Ta", 0.5231, 0.2113, 0.6697], ["O", 0.0862, 0.621, 0.9088], ["Ta", 0.75, 0.2792, 0.7736], ["N", 0.6277, 0.1086, 0.796], ["Ti", 0.9967, 0.2263, 0.8236], ["O", 0.8247, 0.4589, 0.7916], ["Ti", 0.3025, 0.7752, 0.7779], ["O", 0.6472, 0.336, 0.6443], ["O", 0.5893, 0.6788, 0.8624], ["O", 0.1943, 0.6198, 0.6998], ["O", 0.0624, 0.1794, 0.8564], ["N", 0.1531, 0.8495, 0.9606], ["O", 0.4438, 0.4365, 0.7426], ["Ti", 0.8228, 0.7882, 0.7732], ["O", 0.5213, 0.8233, 0.6937], ["O", 0.5461, 0.0106, 0.9594], ["O", 0.4285, 0.2051, 0.8052], ["N", 0.1273, 0.3294, 0.6465], ["O", 0.8208, 0.1287, 0.6438], ["O", 0.2226, 0.1137, 0.7497], ["Ti", 0.4307, 0.5457, 0.7726], ["Ta", 0.733, 0.2907, 0.866], ["Ta", 0.4238, 0.5209, 0.8754], ["O", 0.7755, 0.1817, 0.7407], ["N", 0.3399, 0.7147, 0.9566], ["O", 0.6689, 0.8035, 0.7865], ["Ta", 0.6729, 0.9921, 0.6704], ["O", 0.0039, 0.0145, 0.9625], ["Ti", 0.5057, 0.3721, 0.8224], ["N", 0.246, 0.9049, 0.7944], ["O", 0.1196, 0.6117, 0.7793], ["O", 0.2623, 0.4702, 0.787], ["Ti", 0.2954, 0.324, 0.7118], ["Ti", 0.1496, 0.4969, 0.6668], ["O", 0.127, 0.3169, 0.9605], ["Ta", 0.8284, 0.3137, 0.7106], ["O", 0.9327, 0.7504, 0.7983], ["Ti", 0.0955, 0.8185, 0.8207], ["O", 0.6459, 0.9289, 0.8491], ["N", 0.3872, 0.6734, 0.7513], ["Ta", 0.3954, 0.048, 0.8874], ["Ta", 0.9864, 0.1841, 0.9389], ["O", 0.0195, 0.0303, 0.6467], ["N", 0.2732, 0.5562, 0.8807], ["Ta", 0.8949, 0.4595, 0.9257], ["Ti", 0.1749, 0.0136, 0.6654], ["O", 0.6327, 0.3228, 0.7511], ["Ta", 0.6326, 0.475, 0.7257], ["Ti", 0.0955, 0.4338, 0.7648], ["O", 0.543, 0.5143, 0.7983], ["Ti", 0.1996, 0.9356, 0.7391], ["O", 0.07, 0.414, 0.8368], ["Ti", 0.5307, 0.8394, 0.9401], ["N", 0.6456, 0.82, 0.6483], ["O", 0.2152, 0.9659, 0.7001], ["O", 0.4478, 0.8449, 0.8033], ["N", 0.9004, 0.4413, 0.8806], ["O", 0.8524, 0.054, 0.8094], ["O", 0.5291, 0.032, 0.6474], ["N", 0.7656, 0.6216, 0.75], ["O", 0.1411, 0.3119, 0.7407], ["O", 0.0163, 0.5449, 0.9589], ["Ta", 0.3587, 0.75, 0.7181], ["O", 0.1424, 0.8642, 0.6445], ["O", 0.3828, 0.3899, 0.8462], ["O", 0.039, 0.5301, 0.6449], ["O", 0.8801, 0.9177, 0.8809], ["O", 0.6705, 0.9737, 0.9112], ["O", 0.3356, 0.6302, 0.6479], ["O", 0.8108, 0.2147, 0.8439], ["O", 0.5106, 0.4863, 0.9622], ["O", 0.2999, 0.1475, 0.88], ["O", 0.0451, 0.7751, 0.7454], ["O", 0.312, 0.1486, 0.9592], ["O", 0.5972, 0.1786, 0.8983], ["O", 0.1532, 0.1773, 0.6913], ["Ta", 0.6588, 0.9506, 0.8085], ["Ti", 0.7016, 0.161, 0.9382], ["N", 0.4212, 0.0138, 0.8503], ["O", 0.3842, 0.8812, 0.911], ["O", 0.933, 0.9606, 0.7581], ["O", 0.1258, 0.6975, 0.8438], ["N", 0.349, 0.1464, 0.6482], ["Ti", 0.0849, 0.1401, 0.7624], ["Ta", 0.5145, 0.6414, 0.6689], ["Ta", 0.1041, 0.5435, 0.8654], ["O", 0.6455, 0.1524, 0.6913], ["O", 0.517, 0.5193, 0.6427], ["O", 0.6462, 0.3702, 0.8444], ["O", 0.612, 0.6025, 0.698], ["N", 0.3387, 0.8808, 0.7416], ["N", 0.7304, 0.3181, 0.9564], ["Ta", 0.2215, 0.7599, 0.9336], ["O", 0.3314, 0.476, 0.6918], ["N", 0.8948, 0.2739, 0.9204], ["O", 0.115, 0.1963, 0.799], ["O", 0.828, 0.0461, 0.6928], ["Ti", 0.0051, 0.1764, 0.6683], ["Ti", 0.4295, 0.0404, 0.8103], ["Ti", 0.9374, 0.5943, 0.7639], ["O", 0.4858, 0.456, 0.906], ["O", 0.6052, 0.7238, 0.9162], ["O", 0.7569, 0.5128, 0.9178], ["O", 0.0812, 0.1113, 0.9143]]}, "definitions": "The barrier for holes is the channel's valence edge less the insulator's, and that for electrons is the insulator's conduction edge less the channel's. By our own rule, the glass's valence edge passes over one filled level for every 20 anions, which in oxides usually puts it 0.2 to 0.7 eV under the highest, and with nitrogen can put it further. Its conduction edge passes over up to as many empty levels that are spread over fewer than ten atoms.", "run_times": ["r²SCAN and HSE06 on the channel's crystal (4 atoms): 11 s on 16 vCPUs (Intel Xeon).", "melt, quench and vibrations of the glass with PET-MAD, 6 runs (103 atoms): 1,838 to 2,485 s each on 4 vCPUs (AMD EPYC).", "r²SCAN relaxation of the glass in the DFT code, 6 runs (103 atoms): 249 to 842 s each on 16 vCPUs (AMD EPYC, Intel Xeon).", "levels of the glass in the DFT code, once with HSE06 and twice with dielectric-dependent PBE0, 6 runs (103 atoms): 284 to 391 s each on 16 vCPUs (AMD EPYC, Intel Xeon).", "melt and quench of the insulator on the channel with PET-MAD, 10 runs (286 atoms): 745 to 3,928 s each on 16 vCPUs (AMD EPYC, Intel Xeon).", "r²SCAN relaxation of the stack in the DFT code, 10 runs (376 atoms): 342 to 1,274 s each on 16 vCPUs (AMD EPYC, Intel Xeon)."]}